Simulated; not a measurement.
{"formula": "Rb3BiPa2O9", "space_group": "P-3m1", "property": "band gap", "method": {"name": "HSE06, without phonons or spin–orbit coupling, but for the values that name the coupling", "program": "dft", "known_error": "In our three tests on gaps that end in an empty f level, HSE06 without spin–orbit coupling lay 0 to 1.1 eV above the measured optical gap."}, "notes": ["The change that spin–orbit coupling makes to the gap is from HSE06 made self-consistent with it.", "The remaining notes are on the crystal's structure and ground state.", "Few compounds of Pa have been made, so a missing competing phase is likelier than usual."], "values": {"band_gap_eV": 3.12, "gap_type": "indirect", "valence_top_at": "A", "conduction_bottom_at": "K", "least_direct_gap_eV": 3.34, "least_direct_gap_at": "M", "band_gap_with_spin_orbit_eV": 2.74, "least_direct_gap_with_spin_orbit_eV": 3.08}, "structure": {"cell": {"a": 6.114, "c": 7.492}, "sites": [["Rb", "1a", 0, 0, 0], ["Rb", "2d", "1/3", "2/3", 0.3355], ["Bi", "1b", 0, 0, 0.5], ["Pa", "2d", "1/3", "2/3", 0.8283], ["O", "3e", 0.5, 0, 0], ["O", "6i", 0.1643, 0.8357, 0.6641]], "relaxed_in": "r²SCAN", "starting_structure": "a calculated one from the Alexandria database"}, "ground_state": {"method": "r²SCAN", "program": "dft", "energy_above_hull_meV_per_atom": 0, "band_gap_eV": 2.19, "band_gap_with_spin_orbit_eV": 1.84, "magnetic_order": "none"}, "run_times": {"this_property": ["HSE06 single point with band energies, 2 runs (15 atoms): 25 s (18 k-points, bands at 1 k-point) and 92 s (36 k-points, bands at 4 k-points) on 16 vCPUs (Intel Xeon).", "HSE06+SOC single point with band energies (15 atoms, 18 k-points, bands at 1 k-point): 2.5 min on 16 vCPUs (Intel Xeon).", "Together these used 71 vCPU-minutes."]}}